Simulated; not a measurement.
{"title": "SiH₂(g) → SiH₂*, at a bare C atom on otherwise H-covered diamond(110)", "sort": "addition to dangling bonds", "process": "epitaxy on diamond from the vapour, or its doping, pretreatment or contamination", "equation": "SiH₂(g) → SiH₂*", "surface": "H-covered diamond(110): unreconstructed. Each dangling bond bears H, except at the reacting site. The site is two bonded surface atoms (C and C), of which the first bears nothing and the second H. The step takes place at the first of those two atoms. What it costs to uncover a site isn't counted. In the equation, * marks a group on the surface.", "molecules": ["silylene"], "series": [{"series": "addition to dangling bonds, as the reaction changes (crystal: diamond; face: (110); cover of the other sites: H; other atom's group: H; at a bare C atom)", "what_changes": "the reaction", "here": "SiH₂(g) → SiH₂*"}, {"series": "addition to dangling bonds, as the face changes (reaction: SiH₂(g) → SiH₂*; crystal: diamond; cover of the other sites: H; other atom's group: H; at a bare C atom)", "what_changes": "the face", "here": "(110)"}], "method": {"slab": "The slab has 4 atomic layers, and was built at the bulk's r²SCAN+rVV10 lattice constants. Its lowest layer is held, as is the underside's ending of H. The top's reconstruction and cover were chosen, and weren't tested against others. For this record DFT relaxed all but the 48 held atoms of the slab's 143 (C₉₆H₄₇), in a periodic cell of 10.06 by 10.67 Å at 90° (1.07 nm²) that is 20 Å high.", "dft": "Plane-wave PAW DFT in our DFT code, with a cutoff of 510 eV (around which the plane waves fade out), a 2×2 mesh of k-points shifted from Γ by 0.5 and 0.5 of a step, Gaussian smearing of 0.02 eV and a dipole correction. Each gas is one molecule in a box, at the same cutoff. Structures were converged on r²SCAN+rVV10's own forces, to 0.03 eV/Å unless a doubt says otherwise, by our optimiser, in which a learned potential only chooses the next point. Each energy is then a single point with a search for lower electronic states, magnetic ones included. The values in HSE06-D3(BJ), rev-vdW-DF2, RPBE and ωB97M-V are such single points on r²SCAN+rVV10's structures, and not those methods' own minima or saddles. RPBE has no dispersion term, so can put a state that dispersion binds, as it does a large adsorbed molecule, far too high.", "search": "Paths were searched with the potential PET-MAD (PET-MAD-S 1.6, learned from r²SCAN without spin), with D3(BJ) added. From 1 choice of reacting atoms it relaxed 80 poses with the bonds half made, tried to climb from 14 of them to saddles, and drove the bonds from 10 other starts, and found 10 paths, repeats included. One of the lowest paths was then tried in DFT. A lower path, or another reaction altogether, may exist. Any barrier between the gas and the path's start wasn't searched for in DFT.", "clusters": "A value “on a cluster” is the slab's in ωB97M-V, plus the named method's less ωB97M-V's on C4H11Si, which is cut from each structure around the reacting atoms, with H on its 7 cut bonds. A gas is its own cluster. Those runs are our DFT code's, all-electron and scalar-relativistic, with the functionals in x2c-TZVPPall with added diffuse functions, and with no counterpoise correction. CCSD(T) is on restricted Hartree–Fock orbitals, with a frozen core and frozen natural orbitals, in x2c-TZVPPall, and MP2 adds the step to x2c-QZVPPall with diffuse functions, without extrapolating. Whatever the cluster leaves out, such as most of a molecule's binding by dispersion, stays the hybrid's. As a test of the cut, the change from r²SCAN+rVV10 to ωB97M-V in the reaction energy differs by 0.02 eV between cluster and slab, or 1% of that value.", "zero_point_terms": "They are harmonic, from the vibrations of 9 atoms at and around the reacting bonds, with all the others held. Each is for r²SCAN+rVV10's own states, and needn't suit a method whose value is between others.", "warnings": "The optimiser's points go through the program's interface for dynamics, which can warn of a trajectory's energy whenever the search jumps to an unrelated structure. A real change of electronic state at a given structure shows against its single point, and is then listed as a doubt."}, "known_errors": ["This sort of step missed our check against measurements. Against the measured activation energy of acetylene's sticking on Si(001), with zero-point terms added and the lowest of our mechanisms, r²SCAN+rVV10 was 0.50 eV too low (311% of its size). On the same structures the error was 0.48 eV (302%) in HSE06-D3(BJ), 0.41 eV (255%) in rev-vdW-DF2, 0.01 eV (6%) in RPBE. An apparent activation energy of sticking is only a rough measure of the saddle's energy from the gas.", "In 94 random steps of this kind, a second search with two to four times the tries found a path more than 0.1 eV lower, or one with no barrier, in 6, where barriers averaged 1.0 eV. Six slower ones hadn't ended, and neither search can find a mechanism that wasn't among its routes.", "On our structures, mostly of non-metals, VASP's single points repeated 133 of r²SCAN+rVV10's barriers to 0.008 eV on average (1% of their mean size), and 159 reaction energies to 0.012 eV (1%). A finer k-mesh moved such values by under 0.01 eV on average (under 1%), and by 0.17 eV at most.", "Energies are electronic ones, extrapolated to no smearing, with no zero-point, thermal or entropy terms and no spin–orbit coupling. They hold for this slab and coverage, and the slab's size wasn't varied for this case."], "doubts": ["Some of these results are doubtful; see the notes after them."], "reacting_bonds": {"site_and_mechanism": "one Si atom bonds to the bare site", "bonds_to_form": ["Si144–C11"]}, "outcome": "No barrier was found along this path. DFT followed it downhill to the reacted state. It starts 0.62 eV below the reactants apart, with the gas's nearest atom 3.0 Å from one of the surface's.", "values": [{"quantity": "barrier from the path's start to its end", "definition": "No saddle was found, in r²SCAN+rVV10. The other methods didn't test that.", "eV": {"r²SCAN+rVV10": 0.0}}, {"quantity": "reaction energy", "definition": "The energy of the path's end less that of the reactants apart. It's negative where the step releases energy. The product is the minimum in which this path ends, and may not be the lowest.", "eV": {"r²SCAN+rVV10": -2.37, "CCSD(T) on a cluster": -2.24, "HSE06-D3(BJ)": -2.47, "rev-vdW-DF2": -2.23, "RPBE": -1.55, "ωB97M-V": -2.18}, "agreement": "The slab's 4 methods with dispersion agree on the sign, and span 0.29 eV, or 12% of r²SCAN+rVV10's value. RPBE, without dispersion, has the same sign as r²SCAN+rVV10.", "zero_point_term_to_add_eV": {"r²SCAN+rVV10": 0.16}}], "states": {"about": "All of these are r²SCAN+rVV10's, unless a key names another method. An atom's number is its place in the cell, and a bonded neighbour is any atom within about 1.3 times the sum of the covalent radii, which at a saddle can be a mere contact. Energies count from the surface before the step, with any arriving gas far away. Stiff vibrations are the harmonic ones above 1300 cm⁻¹, of the atoms around the reacting bonds alone. Atoms' moments are Hirshfeld's. A slab's gap and edges are those of the whole thin slab at its k-points, surface states and underside included, so they aren't the material's own. Those points omit Γ, so they can overstate even the slab's gap, and serve only to compare states. Where a molecule has no bound empty level, its LUMO is a state of its box. The dipole is the whole cell's, and is positive where its positive end is on top.", "in_order": [{"state": "the surface before the step", "is": "a minimum", "stiff_vibrations_per_cm": [1349, 1356, 3030, 3032], "bonded_neighbours_Å": {"C11": "C6 1.49, C7 1.49, C35 1.49"}, "bader_charges_e": {"C11": -0.08}, "moments_muB": {"cell": 1.0, "C11": 0.58}, "gap_eV": {"r²SCAN+rVV10": 2.33, "HSE06-D3(BJ)": 3.05}, "band_edges_from_the_vacuum_eV": {"r²SCAN+rVV10": {"highest_filled": -3.56, "lowest_empty": -1.23}, "HSE06-D3(BJ)": {"highest_filled": -4.0, "lowest_empty": -0.95}}, "dipole_e_Å": -0.08}, {"state": "the arriving gas", "is": "a molecule of SiH₂", "stiff_vibrations_per_cm": [2040, 2044], "bonded_neighbours_Å": {"Si144": "H146 1.52, H145 1.52"}, "bader_charges_e": {"Si144": 1.38}, "homo_lumo_gap_eV": {"r²SCAN+rVV10": 2.58, "HSE06-D3(BJ)": 3.01}}, {"state": "the path's start", "is": "no minimum, but the point from which DFT's free relaxation began, as the potential's search placed it", "energy_eV": -0.62, "lengths_Å": {"Si144–C11": 3.31}}, {"state": "the path's end", "is": "a minimum", "energy_eV": -2.37, "lengths_Å": {"Si144–C11": 1.94}, "stiff_vibrations_per_cm": [1301, 1332, 1369, 2126, 2143, 3035, 3042], "bonded_neighbours_Å": {"C11": "C7 1.53, C6 1.53, C35 1.56, Si144 1.94", "Si144": "H145 1.50, H146 1.50, C11 1.94"}, "bader_charges_e": {"C11": -0.67, "Si144": 2.02, "sum over the atoms from the gas": 0.63}, "moments_muB": {"cell": 1.0, "Si144": 0.62}, "gap_eV": {"r²SCAN+rVV10": 1.97, "HSE06-D3(BJ)": 2.45}, "dipole_e_Å": -0.29}]}, "structures": {"about": "Positions in Å of the reacting groups and the atoms that hold them, with the vacuum along +z. The slab is periodic in its plane, so two bonded atoms may be printed a cell apart. The minima and saddles are r²SCAN+rVV10's.", "the path's start": "C6 3.78 2.70 10.64; C7 6.29 2.70 10.64; C11 5.03 3.49 10.55; C35 5.03 4.46 9.40; Si144 5.03 3.90 13.83; H145 5.10 2.43 14.26; H146 6.39 4.21 14.46", "the path's end": "C6 3.76 2.67 10.62; C7 6.30 2.67 10.62; C11 5.03 3.53 10.69; C35 5.03 4.45 9.42; Si144 5.03 4.17 12.52; H145 3.82 3.66 13.22; H146 6.20 3.56 13.24"}, "notes_on_the_results": {"doubts": ["The single point of the arriving gas has a force of 0.24 eV/Å, where the run that made its structure had 0.01."]}, "run_times": ["relaxations with the learned potential PET-MAD and D3(BJ) (143 atoms): 50 s on 8 vCPUs (Intel Xeon).", "search for the step's paths with the learned potential PET-MAD and D3(BJ) (146 atoms): 1,055 s on 16 vCPUs (AMD EPYC).", "r²SCAN+rVV10 relaxation in our DFT code, with the learned potential PET-MAD choosing the steps (143 atoms): 97 s on 16 vCPUs (AMD EPYC).", "r²SCAN+rVV10 single point in our DFT code, with a search for lower electronic states, 3 runs (143 to 146 atoms): 63 to 262 s each on 16 vCPUs (AMD EPYC, Intel Xeon).", "r²SCAN+rVV10 relaxation of a molecule in our DFT code, with the learned potential PET-MAD choosing the steps (3 atoms): 16 s on 8 vCPUs (AMD EPYC).", "r²SCAN+rVV10 single point of a molecule in our DFT code, with a search for lower electronic states (3 atoms): 55 s on 8 vCPUs (AMD EPYC).", "r²SCAN+rVV10 search for saddles and their ends in our DFT code, with the learned potential PET-MAD choosing the steps (146 atoms): 774 s on 16 vCPUs (Intel Xeon).", "rev-vdW-DF2 single point of a molecule in our DFT code, with a search for lower electronic states (3 atoms): 14 s on 8 vCPUs (AMD EPYC).", "RPBE single point of a molecule in our DFT code, with a search for lower electronic states (3 atoms): 8 s on 8 vCPUs (AMD EPYC).", "HSE06-D3(BJ) single point of a molecule in our DFT code, with a search for lower electronic states (3 atoms): 20 s on 8 vCPUs (AMD EPYC).", "ωB97M-V single point of a molecule in our DFT code, with a search for lower electronic states (3 atoms): 45 s on 8 vCPUs (AMD EPYC).", "rev-vdW-DF2 single point in our DFT code, with a search for lower electronic states, 2 runs (143 to 146 atoms): 109 to 117 s each on 16 vCPUs (AMD EPYC 9755).", "RPBE single point in our DFT code, with a search for lower electronic states, 2 runs (143 to 146 atoms): 77 to 78 s each on 16 vCPUs (AMD EPYC 9755).", "HSE06-D3(BJ) single point in our DFT code, with a search for lower electronic states, 2 runs (143 to 146 atoms): 15 to 19 s each on one H100.", "ωB97M-V single point in our DFT code, with a search for lower electronic states, 2 runs (143 to 146 atoms): 32 to 36 s each on one H100.", "r²SCAN+rVV10 force constants by finite differences in our DFT code, 2 runs (143 to 146 atoms): 403 to 1,145 s each on 16 vCPUs (AMD EPYC, Intel Xeon 6975P-C).", "r²SCAN+rVV10 force constants by finite differences in our DFT code (3 atoms): 43 s on 8 vCPUs (AMD EPYC).", "single points of a molecule or a capped cluster in HSE06-D3(BJ), ωB97M-V, r²SCAN+rVV10, in a triple-zeta basis, in our DFT code, 3 runs (3 to 16 atoms): 4 to 13 s each on 8 vCPUs (AMD EPYC).", "CCSD(T) of a molecule or a capped cluster in a triple-zeta basis, with MP2 in a quadruple-zeta one, in our DFT code, 3 runs (3 to 16 atoms): 5 to 140 s each on 8 vCPUs (AMD EPYC)."]}